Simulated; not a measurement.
{"material": "Mo₅Si₃ on InAlAs₂(001)", "family": "metallic compounds on III–V and II–VI semiconductors", "design": {"semiconductor": "InAlAs2", "face": "(001)", "contact": "Mo5Si3"}, "name": "Mo₅Si₃ on InAlAs₂(001)", "semiconductor": "InAlAs2", "semiconductor_face": "(001)", "contact": "Mo5Si3", "contact_structure": "relaxed from COD 1537674", "contact_space_group": "I4/mcm", "spin": "none, so any magnetic order is left out", "terminating_element": null, "segregated_element": null, "method": "Periodic cells of alternating semiconductor and contact, each with two interfaces and its own orientation of the contact, which takes the strain. The learned potential PET-MAD chose each cell's endings and arrangement. Our DFT code then relaxed all but the semiconductor's middle in r²SCAN (with that build's own PAW datasets, at 480 eV). That build's own runs of the bulk crystals set its energies and levels against tables of the crystals' lattices, energies of formation and HSE06 band edges. Those tables and the comparison with measurements were made beforehand, with older builds of our DFT code. A barrier joins r²SCAN's Fermi level to the bulk's HSE06 band edges through the electrostatic potential in that middle, with spin–orbit coupling in the valence edge. It and the interface energy are means of the cell's two interfaces. The interface energy is against the bulk semiconductor and the strained contact, whose strain energy is the learned potential's, at the chemical potentials given, which are in the middle of any range that is left free, and against the pure element for any added atoms. That with no reservoir has each cell at the potentials that favour it least, of those that the two crystals allow with the difference between the two mixed elements held as given. A relaxation has settled once its forces are under 0.12 eV/Å and the next step promises under 0.03 eV, or once they are under 0.35 eV/Å and two steps have gained under 0.03 eV.", "check_against_measurements": {"summary": "This method failed its comparison with measurements on such contacts. Against 47 published barriers of cleanly laid contacts on III–V crystals, nearly all pure metals and two on an antimony-covered face, it was 0.30 eV off (root mean square), and 0.19 eV too low on average. The difference between two contacts on one crystal was 0.22 eV off, which is worse than the 0.17 eV of predicting none, though the difference between two semiconductors under one metal did beat that. These compounds, the ordered alloys and interface energies are unchecked. So these values are this method's, and aren't known to be a real contact's.", "properties": {}}, "notes": ["with one cell, the barrier is that of the arrangement found, and another search could give a different one", "arsenic's chemical potential is against its layers as r²SCAN relaxed them, which lie much further apart than in grey arsenic", "every interface is clean and at 0 K; the search lets the outer 3 to 4 Å of each crystal mix, which for a reactive metal can take up most or all of the contact, as that may be only 11 Å thick", "the search is short and can miss the lowest arrangement, and the barriers have no image lowering or band bending", "the k-mesh is shifted to leave out the zone's centre, so states at a band's very edge aren't sampled; a negative barrier means that the Fermi level lies in the band, and its size is rough", "VASP supplied the band edges' small steps from the k-mesh to the true extrema, and the spin–orbit shift", "the two mixed elements' chemical potentials differ as the energies of formation of InAs and AlAs do, or as nearly as the contact allows", "InAlAs₂ is an ordered crystal, which stands for the alloy with equal parts"], "caution": "Some of these results are doubtful; see the notes after them.", "electron_barrier_eV": 0.61, "hole_barrier_eV": 0.75, "hse06_band_gap_eV": 1.36, "interface_energy_J_per_m2": 1.41, "interface_energy_with_no_reservoir_J_per_m2": 1.68, "values_are": "means over the cells", "cells_without_a_result": 0, "barrier_standard_error_eV": 0.14, "barrier_standard_error_is": "from the 0.14 eV by which such a contact's cells usually scatter", "chemical_potentials_against_the_elements_eV": {"In": -0.37, "Al": -0.85, "As": -0.37, "Mo": -0.32, "Si": -0.53}, "cells": [{"contact_face": "(100)", "contact_strains_percent": [-3.6, -5.1], "area_angstrom2": 86.3, "formula": "Al20As45In20Mo50Si28", "electron_barrier_eV": 0.61, "hole_barrier_eV": 0.75, "interface_energy_J_per_m2": 1.41, "k_mesh": [4, 4, 1], "largest_force_eV_per_angstrom": 0.055, "relaxation_settled": true, "thickest_mixed_layer_angstrom": 0.0, "contact_atoms": 78, "contact_atoms_over_3.6_angstrom_from_the_semiconductors": 48, "structure_from_the_learned_potential": {"lattice_angstrom": [[4.156, 8.311, 0.0], [-8.311, 4.156, 0.0], [4.097, 2.71, 37.312]], "species": ["Mo", "Mo", "Mo", "Mo", "Si", "Si", "Si", "Si", "Mo", "Mo", "Mo", "Mo", "Mo", "Mo", "Mo", "Si", "Si", "Si", "Si", "Mo", "Mo", "Mo", "Mo", "As", "As", "As", "As", "In", "As", "In", "In", "In", "In", "As", "As", "As", "As", "As", "Al", "Al", "Al", "Al", "Al", "As", "As", "As", "As", "As", "In", "In", "In", "In", "In", "As", "As", "As", "As", "As", "Al", "Al", "Al", "Al", "Al", "As", "As", "As", "As", "As", "In", "In", "In", "In", "In", "As", "As", "As", "As", "As", "Al", "Al", "Al", "Al", "Al", "As", "As", "As", "As", "As", "In", "In", "In", "In", "In", "As", "As", "As", "As", "As", "Al", "Al", "Al", "Al", "As", "Al", "As", "As", "As", "As", "Mo", "Mo", "Mo", "Mo", "Si", "Si", "Si", "Si", "Mo", "Mo", "Mo", "Mo", "Mo", "Mo", "Mo", "Si", "Si", "Si", "Si", "Mo", "Mo", "Mo", "Mo", "Mo", "Mo", "Mo", "Mo", "Si", "Si", "Si", "Si", "Mo", "Mo", "Mo", "Mo", "Mo", "Mo", "Mo", "Mo", "Si", "Si", "Si", "Si", "Mo", "Mo", "Mo", "Mo", "Si", "Si", "Si", "Si", "Mo", "Mo", "Mo", "Mo"], "cartesian_positions_angstrom": [[-1.337, 7.124, -15.736], [-5.496, 9.217, -15.73], [-2.805, 9.437, -15.73], [1.357, 7.346, -15.718], [-2.568, 5.024, -15.25], [-6.549, 7.082, -15.168], [-5.759, 3.22, -15.172], [-1.746, 1.168, -15.148], [-4.046, 6.999, -14.417], [0.108, 4.88, -14.378], [-0.116, 9.573, -14.395], [-4.224, 11.673, -14.367], [-2.22, 3.185, -13.677], [-6.028, 5.106, -13.651], [0.023, 2.056, -13.613], [-2.079, 8.275, -13.456], [2.084, 6.203, -13.444], [-4.152, 9.319, -13.325], [-0.003, 7.239, -13.335], [-2.025, 5.857, -12.918], [-2.151, 10.633, -12.732], [-6.151, 8.005, -12.654], [1.992, 8.547, -12.664], [-3.84, 2.244, -12.112], [-4.406, 6.157, -12.055], [-0.393, 4.034, -11.969], [-7.95, 4.249, -11.994], [2.09, 6.269, -10.589], [-2.16, 9.626, -10.134], [-1.989, 6.761, -10.206], [-2.105, 1.274, -10.08], [-6.19, 7.211, -9.971], [-5.514, 4.12, -10.398], [-4.128, 10.336, -8.752], [-0.135, 10.26, -8.618], [0.119, 6.235, -8.676], [-0.024, 2.108, -8.645], [-4.072, 6.372, -8.521], [-4.219, 4.19, -7.316], [-4.144, 8.376, -7.162], [0.092, 0.003, -7.332], [-0.076, 4.186, -7.279], [0.028, 8.21, -7.207], [-6.227, 4.151, -5.907], [-6.28, 8.322, -5.91], [2.152, 8.307, -5.943], [-2.142, 4.15, -5.935], [-2.05, 8.315, -5.868], [-2.078, 10.389, -4.298], [-6.233, 6.233, -4.298], [2.078, 6.233, -4.298], [-2.078, 2.078, -4.298], [-2.078, 6.233, -4.298], [-4.156, 2.078, -2.695], [-4.156, 6.233, -2.695], [-4.156, 10.389, -2.695], [0.0, 2.078, -2.695], [-0.0, 6.233, -2.695], [-4.156, 4.156, -1.348], [-4.156, 8.311, -1.348], [0.0, 0.0, -1.348], [0.0, 4.156, -1.348], [0.0, 8.311, -1.348], [-6.233, 4.156, 0.0], [-6.233, 8.311, 0.0], [2.078, 8.311, 0.0], [-2.078, 4.156, 0.0], [-2.078, 8.311, 0.0], [-2.078, 10.389, 1.603], [-6.233, 6.233, 1.603], [2.078, 6.233, 1.603], [-2.078, 2.078, 1.603], [-2.078, 6.233, 1.603], [-4.156, 2.078, 3.206], [-4.156, 6.233, 3.206], [-4.156, 10.389, 3.206], [0.0, 2.078, 3.206], [-0.0, 6.233, 3.206], [-4.156, 4.156, 4.554], [-4.156, 8.311, 4.554], [0.0, 0.0, 4.554], [0.0, 4.156, 4.554], [0.0, 8.311, 4.554], [-6.226, 4.179, 5.929], [-6.239, 8.39, 5.902], [2.088, 8.279, 5.87], [-2.076, 4.158, 5.936], [-2.094, 8.228, 5.911], [-1.973, 2.03, 7.452], [-2.17, 10.343, 7.439], [-6.26, 6.326, 7.478], [2.062, 6.29, 7.577], [-2.039, 6.183, 7.613], [0.019, 9.966, 8.839], [-4.206, 6.527, 9.143], [0.017, 2.036, 9.162], [-4.141, 10.608, 9.156], [0.024, 6.107, 9.268], [0.026, 4.004, 10.582], [-4.108, 8.6, 10.562], [0.038, 8.229, 10.588], [-7.686, 4.277, 10.671], [-5.137, 5.017, 10.857], [-4.271, 2.743, 10.95], [-2.409, 9.821, 12.092], [-6.003, 8.096, 12.123], [-1.809, 5.921, 12.204], [1.831, 7.643, 12.212], [0.044, 9.578, 13.038], [-4.346, 6.098, 13.109], [-0.157, 4.069, 13.162], [-4.068, 11.668, 13.174], [-0.053, 1.631, 13.583], [-2.132, 2.662, 13.589], [-4.217, 3.678, 13.685], [-6.291, 4.736, 13.72], [-2.324, 7.968, 13.882], [-0.067, 6.82, 13.899], [2.199, 5.683, 13.934], [-6.381, 7.102, 14.55], [-2.029, 10.672, 14.604], [-2.282, 5.058, 14.606], [2.147, 8.602, 14.614], [-0.435, 8.744, 15.452], [-3.964, 7.105, 15.473], [-4.465, 10.721, 15.504], [0.325, 4.912, 15.499], [-0.792, 2.761, 15.939], [-3.469, 2.566, 15.958], [-7.652, 4.653, 15.968], [-4.925, 4.859, 15.987], [1.302, 6.961, 16.569], [-2.843, 9.012, 16.62], [-5.575, 8.796, 16.63], [-1.414, 6.71, 16.556], [2.362, 9.077, 17.113], [-1.794, 11.161, 17.108], [-6.633, 6.661, 17.098], [-2.464, 4.584, 17.111], [-4.315, 11.293, 18.007], [-0.165, 9.22, 17.98], [0.05, 4.438, 17.996], [-4.11, 6.519, 18.002], [-0.054, 1.636, 18.774], [-4.212, 3.715, 18.776], [-2.135, 2.674, 18.77], [-6.291, 4.753, 18.782], [2.021, 5.792, 18.791], [-2.141, 7.864, 18.787], [-0.061, 6.829, 18.76], [-4.214, 8.907, 18.819], [1.919, 8.176, 19.555], [-2.236, 10.26, 19.581], [-2.031, 5.48, 19.577], [-6.184, 7.552, 19.594], [-0.412, 3.54, 20.437], [-4.56, 5.633, 20.45], [0.297, 10.114, 20.427], [-3.865, 12.19, 20.45], [0.672, 5.663, 20.962], [-3.491, 7.756, 21.019], [-0.801, 7.98, 20.953], [-4.927, 10.054, 21.01]]}, "structure_relaxed_in_r2scan": {"lattice_angstrom": [[4.156, 8.311, 0.0], [-8.311, 4.156, 0.0], [4.104, 2.716, 37.37]], "species": ["Mo", "Mo", "Mo", "Mo", "Si", "Si", "Si", "Si", "Mo", "Mo", "Mo", "Mo", "Mo", "Mo", "Mo", "Si", "Si", "Si", "Si", "Mo", "Mo", "Mo", "Mo", "As", "As", "As", "As", "In", "As", "In", "In", "In", "In", "As", "As", "As", "As", "As", "Al", "Al", "Al", "Al", "Al", "As", "As", "As", "As", "As", "In", "In", "In", "In", "In", "As", "As", "As", "As", "As", "Al", "Al", "Al", "Al", "Al", "As", "As", "As", "As", "As", "In", "In", "In", "In", "In", "As", "As", "As", "As", "As", "Al", "Al", "Al", "Al", "Al", "As", "As", "As", "As", "As", "In", "In", "In", "In", "In", "As", "As", "As", "As", "As", "Al", "Al", "Al", "Al", "As", "Al", "As", "As", "As", "As", "Mo", "Mo", "Mo", "Mo", "Si", "Si", "Si", "Si", "Mo", "Mo", "Mo", "Mo", "Mo", "Mo", "Mo", "Si", "Si", "Si", "Si", "Mo", "Mo", "Mo", "Mo", "Mo", "Mo", "Mo", "Mo", "Si", "Si", "Si", "Si", "Mo", "Mo", "Mo", "Mo", "Mo", "Mo", "Mo", "Mo", "Si", "Si", "Si", "Si", "Mo", "Mo", "Mo", "Mo", "Si", "Si", "Si", "Si", "Mo", "Mo", "Mo", "Mo"], "cartesian_positions_angstrom": [[-1.356, 7.114, -15.746], [-5.527, 9.174, -15.729], [-2.8, 9.461, -15.738], [1.357, 7.39, -15.722], [-2.611, 5.024, -15.266], [-6.624, 7.066, -15.193], [-5.726, 3.225, -15.207], [-1.69, 1.191, -15.183], [-4.088, 6.994, -14.441], [0.096, 4.885, -14.398], [-0.084, 9.583, -14.393], [-4.241, 11.674, -14.373], [-2.205, 3.178, -13.735], [-6.078, 5.114, -13.72], [0.012, 2.07, -13.549], [-2.086, 8.279, -13.487], [2.071, 6.194, -13.448], [-4.164, 9.313, -13.292], [-0.019, 7.235, -13.299], [-2.044, 5.868, -12.944], [-2.145, 10.646, -12.811], [-6.175, 8.006, -12.634], [1.997, 8.547, -12.725], [-3.812, 2.291, -12.112], [-4.458, 6.114, -12.098], [-0.412, 4.092, -11.97], [-7.973, 4.223, -11.982], [2.094, 6.211, -10.592], [-2.141, 9.623, -10.098], [-1.98, 6.765, -10.215], [-2.154, 1.229, -10.09], [-6.178, 7.151, -9.943], [-5.621, 4.119, -10.402], [-4.125, 10.323, -8.728], [-0.129, 10.247, -8.585], [0.122, 6.214, -8.662], [-0.059, 2.104, -8.642], [-4.037, 6.364, -8.49], [-4.199, 4.189, -7.303], [-4.13, 8.368, -7.148], [0.098, 0.002, -7.339], [-0.079, 4.168, -7.274], [0.036, 8.191, -7.196], [-6.222, 4.152, -5.905], [-6.28, 8.317, -5.905], [2.16, 8.305, -5.934], [-2.133, 4.151, -5.915], [-2.035, 8.315, -5.849], [-2.078, 10.389, -4.298], [-6.233, 6.233, -4.298], [2.078, 6.233, -4.298], [-2.078, 2.078, -4.298], [-2.078, 6.233, -4.298], [-4.156, 2.078, -2.695], [-4.156, 6.233, -2.695], [-4.156, 10.389, -2.695], [0.0, 2.078, -2.695], [0.0, 6.233, -2.695], [-4.156, 4.156, -1.348], [-4.156, 8.311, -1.348], [0.0, 0.0, -1.348], [0.0, 4.156, -1.348], [0.0, 8.311, -1.348], [-6.233, 4.156, 0.0], [-6.233, 8.311, 0.0], [2.078, 8.311, 0.0], [-2.078, 4.156, 0.0], [-2.078, 8.311, 0.0], [-2.078, 10.389, 1.603], [-6.233, 6.233, 1.603], [2.078, 6.233, 1.603], [-2.078, 2.078, 1.603], [-2.078, 6.233, 1.603], [-4.156, 2.078, 3.206], [-4.156, 6.233, 3.206], [-4.156, 10.389, 3.206], [0.0, 2.078, 3.206], [0.0, 6.233, 3.206], [-4.156, 4.156, 4.554], [-4.156, 8.311, 4.554], [0.0, 0.0, 4.554], [0.0, 4.156, 4.554], [0.0, 8.311, 4.554], [-6.223, 4.193, 5.929], [-6.241, 8.384, 5.9], [2.087, 8.285, 5.866], [-2.076, 4.152, 5.929], [-2.095, 8.232, 5.901], [-1.987, 2.028, 7.461], [-2.158, 10.347, 7.43], [-6.27, 6.332, 7.503], [2.068, 6.289, 7.563], [-2.026, 6.182, 7.596], [0.008, 9.954, 8.85], [-4.187, 6.534, 9.142], [0.0, 2.0, 9.17], [-4.133, 10.592, 9.135], [0.028, 6.114, 9.248], [0.031, 3.999, 10.558], [-4.108, 8.604, 10.586], [0.074, 8.21, 10.62], [-7.69, 4.244, 10.676], [-5.144, 5.046, 10.848], [-4.296, 2.75, 10.954], [-2.408, 9.847, 12.078], [-6.042, 8.135, 12.074], [-1.828, 5.9, 12.14], [1.892, 7.629, 12.157], [0.057, 9.602, 13.038], [-4.352, 6.107, 13.113], [-0.171, 4.089, 13.153], [-4.057, 11.686, 13.172], [-0.049, 1.634, 13.531], [-2.125, 2.66, 13.537], [-4.21, 3.689, 13.658], [-6.288, 4.742, 13.738], [-2.312, 7.949, 13.875], [-0.061, 6.837, 13.783], [2.199, 5.671, 13.938], [-6.385, 7.142, 14.512], [-2.026, 10.644, 14.591], [-2.277, 5.06, 14.577], [2.147, 8.603, 14.593], [-0.421, 8.702, 15.431], [-3.969, 7.135, 15.465], [-4.464, 10.725, 15.49], [0.3, 4.986, 15.471], [-0.763, 2.8, 15.92], [-3.482, 2.542, 15.946], [-7.649, 4.652, 15.956], [-4.919, 4.876, 15.971], [1.328, 7.012, 16.575], [-2.841, 9.04, 16.613], [-5.592, 8.805, 16.612], [-1.44, 6.686, 16.558], [2.392, 9.11, 17.12], [-1.792, 11.183, 17.126], [-6.629, 6.658, 17.102], [-2.482, 4.567, 17.11], [-4.304, 11.314, 17.989], [-0.151, 9.225, 17.959], [0.035, 4.437, 17.956], [-4.124, 6.513, 17.968], [-0.048, 1.655, 18.789], [-4.214, 3.72, 18.79], [-2.135, 2.685, 18.784], [-6.289, 4.767, 18.804], [2.023, 5.803, 18.791], [-2.144, 7.865, 18.787], [-0.062, 6.833, 18.759], [-4.214, 8.911, 18.823], [1.922, 8.206, 19.604], [-2.238, 10.276, 19.631], [-2.038, 5.466, 19.625], [-6.188, 7.552, 19.644], [-0.425, 3.548, 20.456], [-4.567, 5.608, 20.47], [0.312, 10.13, 20.446], [-3.862, 12.231, 20.463], [0.668, 5.672, 20.974], [-3.5, 7.724, 21.034], [-0.795, 7.988, 20.955], [-4.925, 10.105, 21.019]]}}], "notes_on_the_results": {"notes": ["in cell 1 the two interfaces together are rich in the semiconductor's anions, as the search could choose among a face's endings and add atoms; a real contact with fewer to draw on could have another barrier", "the search could add or remove atoms at the chemical potentials given, as if from a reservoir, and the interface energy includes what that gained; had the two crystals been their only source, with pure elements left over or the alloy's proportions shifted, the same cells would give 1.68 J/m², or less if those elements reacted in turn", "along (001) this ordered alloy is a stack of pure planes, and the search tried only three of each face's four endings, so which parent compound's layer meets the contact, and a surplus of up to a plane, may come from that limit or from only a slight preference"]}, "run_times": ["structure search with the learned potential PET-MAD (163 atoms): 1,028 s on 16 vCPUs (AMD EPYC).", "r²SCAN relaxation of a contact's cell in our DFT code (163 atoms): 362 s on 16 vCPUs (Intel Xeon).", "r²SCAN single point of a contact's cell in our DFT code (163 atoms): 150 s on 32 vCPUs (AMD EPYC).", "r²SCAN single point of the bulk semiconductor in our DFT code (4 atoms): 5 s on 16 vCPUs (AMD EPYC).", "r²SCAN single points of the bulk references in our DFT code, 4 runs (1 to 16 atoms): 6 to 40 s each on 8 vCPUs (AMD EPYC, Intel Xeon).", "r²SCAN single points of the bulk references in our DFT code, 3 runs (1 to 2 atoms): 4 to 8 s each on 16 vCPUs (AMD EPYC, Intel Xeon)."]}